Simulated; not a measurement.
{"formula": "V2O3F3", "space_group": "P1", "property": "magnetic ground state among collinear orders", "method": {"name": "r²SCAN+U (U = 1 eV on V)", "program": "dft", "known_error": "On oxides and halides with a U in our tests, it told rightly whether a magnet has a net moment or is an antiferromagnet in 158 of 184, missed measured ordered moments by 0.3 μB on average, and gave an order to 10 of 11 that really have none. Its competing phases and elements may have used any of our builds. Put on one zero, their energies agreed within 0.13 meV per atom in nine of ten, but about one magnetic run in fifty ended in another state."}, "notes": ["The moments are spins alone, and a site's is that within a sphere whose radius is about 0.4 of its atom's shortest bond.", "A label such as V1 counts that element's sites, in the structure's order.", "A U can give moments to a compound with one d electron that really has none, as it does the metal SrVO₃, and VO₂, whose ions really pair."], "caution": "Some of these results are doubtful; see the notes after them.", "values": {"magnetic_order": "antiferromagnetic", "kind_of_order_is_decided_in_this_method": true, "net_moment_μB_per_formula_unit": 0.0, "site_moments_μB": {"V1": [0.21, -0.21], "V2": [0.66, -0.66], "V3": [0.2, -0.2], "V4": [0.65, -0.65], "O1": [0.08, -0.08], "O2": [0.08, -0.08], "O3": [0.08, -0.08], "O4": [0.09, -0.09], "O5": [0.12, -0.12], "O6": [0.12, -0.12]}, "list_of_orders": [{"order": "the ground state's order (spins opposed in none of the V2–V2 pairs at 5.12 Å, none of the V2–V4 pairs at 5.14 Å, all of the V2–V2 pairs at 5.16 Å and all of the V2–V4 pairs at 5.17 Å)", "energy_meV_per_magnetic_atom": -6.1}, {"order": "spins opposed in all of the V2–V2 pairs at 5.12 Å, none of the V2–V4 pairs at 5.14 Å, none of the V2–V2 pairs at 5.16 Å and none of the V2–V4 pairs at 5.17 Å", "energy_meV_per_magnetic_atom": -2.6}, {"order": "spins opposed in none of the V2–V2 pairs at 5.12 Å, none of the V2–V4 pairs at 5.14 Å, all of the V2–V2 pairs at 5.16 Å and none of the V2–V4 pairs at 5.17 Å", "energy_meV_per_magnetic_atom": -0.9}, {"order": "parallel spins", "energy_meV_per_magnetic_atom": 0}]}, "structure": {"cell": {"a": 5.124, "b": 5.16, "c": 9.086, "alpha": 75.01, "beta": 73.62, "gamma": 60.61}, "sites": [["V", "1a", 0, 0, 0], ["V", "1a", 0.1777, 0.2673, 0.2607], ["V", "1a", 0.4041, 0.5366, 0.5001], ["V", "1a", 0.6966, 0.787, 0.7606], ["O", "1a", 0.0856, 0.7062, 0.6203], ["O", "1a", 0.153, 0.0653, 0.1146], ["O", "1a", 0.286, 0.4617, 0.3712], ["O", "1a", 0.3018, 0.8279, 0.8682], ["O", "1a", 0.7423, 0.9483, 0.8753], ["O", "1a", 0.8586, 0.3105, 0.3748], ["F", "1a", 0.4313, 0.8825, 0.3746], ["F", "1a", 0.5014, 0.1437, 0.6175], ["F", "1a", 0.5806, 0.2074, 0.1187], ["F", "1a", 0.6547, 0.5626, 0.6194], ["F", "1a", 0.8913, 0.3818, 0.8722], ["F", "1a", 0.9948, 0.6434, 0.1217]], "relaxed_in": "r²SCAN+U (U = 1 eV on V)", "starting_structure": "a calculated one from the Materials Project"}, "ground_state": {"method": "r²SCAN+U", "program": "dft", "energy_above_hull_meV_per_atom": 21}, "notes_on_the_results": {"notes": ["By their coarse meshes of k-points, the list's energies can be several meV off.", "Another structure of this formula, one from the Materials Project in space group P1 too but with its atoms arranged differently, lies 9 meV per atom below the crystal.", "Spins are parallel out to 5.14 Å, and opposed in all of the V2–V2 pairs at 5.16 Å and in all of the V4–V4 pairs at 5.16 Å. That leaves out the V atoms with smaller moments. The spins form alternating (0 1 −1) layers, 3.7 Å apart. The pairs that O or F bridges at over 140° are V–O–V at 3.42 to 3.70 Å (145 to 164°), all parallel; V–F–V at 3.73 to 3.84 Å (151 to 169°), all opposed; and V–F–V at 3.87 Å (149°) and 3.95 Å (160°), all parallel.", "This is the lowest state found from 17 collinear starts. The list's distances and energies, per magnetic atom, are from rougher runs with fewer k-points, on the structure relaxed from parallel spins. With the full k-points, and relaxed only where that promised a gain, this state lies 6.1 meV per magnetic atom below parallel spins. Relaxing this order promised next to no gain, so its structure is the one to which the parallel start relaxed. The list leaves out further states, from −0.2 up. The atoms that count as magnetic here are half of the V.", "The electrons with a U may settle in several states, and this is the lowest that a search found in this cell."]}}